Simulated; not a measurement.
{"formula": "TlYSi2O6", "space_group": "C2/c", "property": "electric field gradients and quadrupole couplings", "method": {"name": "r²SCAN", "program": "dft", "known_error": "In our tests on 74 crystals, 83 quadrupole couplings of various elements lay typically 10% from the measured ones, and within 25% four times in five, though small ones can be far off."}, "notes": ["The gradients are for atoms at rest. Vzz is the tensor's principal value of largest size. A coupling is the size of eQVzz/h, for the isotope's tabulated quadrupole moment Q (Stone, IAEA, INDC(NDS)-0833, 2021). A site's number counts its element's sites in the structure's order.", "Spin–orbit coupling is left out, which can move the gradients at and beside Tl. In our tests it moved some heavy elements' by next to nothing, and Bi's in Bi₂Se₃ by over half.", "We haven't compared a gradient at Tl with measurement, so the known error doesn't cover it.", "The remaining notes are on the crystal's structure and ground state.", "The gap in r²SCAN is typically 20 to 30% too narrow, by our tests.", "With spin–orbit coupling a gap in r²SCAN is usually too narrow, so it needn't be nearer the real one than the gap without."], "structure": {"cell": {"a": 10.272, "b": 9.957, "c": 5.426, "beta": 101.57}, "sites": [["Tl", "4e", 0, 0.1829, 0.25], ["Y", "4e", 0, 0.618, 0.25], ["Si", "8f", 0.2187, 0.0803, 0.7977], ["O", "8f", 0.121, 0.4376, 0.1354], ["O", "8f", 0.154, 0.2263, 0.7495], ["O", "8f", 0.1637, 0.0081, 0.035]], "relaxed_in": "r²SCAN", "starting_structure": "a calculated one from the Alexandria database"}, "values": {"sites": {"Tl": {"Vzz_1e21_V_per_m2": 6.84, "asymmetry": 0.54}, "Y": {"Vzz_1e21_V_per_m2": 11.5, "asymmetry": 0.2}, "Si": {"Vzz_1e21_V_per_m2": -4.4, "asymmetry": 0.05}, "O1": {"Vzz_1e21_V_per_m2": 5.12, "asymmetry": 0.29, "Vzz_axis": "towards a neighbouring Si", "isotope": "17O", "quadrupole_coupling_size_MHz": 3.17, "highest_NQR_line_MHz": 0.936}, "O2": {"Vzz_1e21_V_per_m2": 5.01, "asymmetry": 0.19, "Vzz_axis": "towards a neighbouring Si", "isotope": "17O", "quadrupole_coupling_size_MHz": 3.1, "highest_NQR_line_MHz": 0.924}, "O3": {"Vzz_1e21_V_per_m2": 8.89, "asymmetry": 0.11, "Vzz_axis": "at 20° to its shortest bond (to Si)", "isotope": "17O", "quadrupole_coupling_size_MHz": 5.5, "highest_NQR_line_MHz": 1.65}}}, "ground_state": {"method": "r²SCAN", "program": "dft", "energy_above_hull_meV_per_atom": 48, "magnetic_order": "none"}, "notes_on_the_results": {"notes": ["By Löwdin's projections, O1's p orbital along the axis of Vzz holds 1.62 electrons, and the two across it 1.75 each on average; O2's p orbital along the axis of Vzz holds 1.62 electrons, and the two across it 1.75 each on average; O3's p orbital along the axis of Vzz holds 1.58 electrons, and the two across it 1.79 each on average. These counts move charge from anions to cations, so they compare only between sites with like neighbours, and to about 0.03 electron. In our tests such counts followed large changes of a gradient, but not always those of about 10%."]}, "run_times": {"this_property": ["r²SCAN single point with electric field gradients (20 atoms, 144 k-points): 10 s on 16 vCPUs (Intel Xeon).", "r²SCAN single point (20 atoms, 144 k-points): 12 s on 16 vCPUs (Intel Xeon).", "Together these used 5.9 vCPU-minutes."]}}